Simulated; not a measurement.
{"formula": "Li2HfZrRh2Ge2", "space_group": "P-4m2", "property": "relaxed structure and formation energy", "method": {"name": "r²SCAN", "program": "dft", "known_error": "On alloys and other crystals with few anions or none in our tests, it missed measured formation enthalpies by 0.05 eV per atom and volumes by 1.5% on average. Its competing phases and elements may have used any of our builds. Put on one zero, their energies agreed within 0.13 meV per atom in nine of ten, but about one magnetic run in fifty ended in another state."}, "notes": ["A learned potential took the relaxation's first steps, and DFT finished it. No distortion of lower symmetry was looked for, except any that an order of spins or orbitals brings, so the crystal may be unstable against one.", "The values with spin–orbit coupling rest on a further run, with no atom moved. All the others leave it out.", "The hull is built from a list of measured and predicted phases of these elements, in the same method. Most of those were relaxed by a learned potential and then loosely by DFT, which in a few left the potential's cell as it was.", "In our tests the cohesive energies of 22 transition metals missed by 0.4 eV per atom on average, and a compound carries its elements' errors in proportion.", "A label such as Ge1 counts that element's sites, in the structure's order.", "Our list of phases has no other structure of this formula, so none was compared.", "In an intermetallic compound, boride, carbide or silicide of a transition metal, the gap in r²SCAN can be too wide as well as too narrow."], "structure": {"cell": {"a": 4.388, "c": 6.208}, "sites": [["Li", "2g", 0, 0.5, 0.249], ["Hf", "1a", 0, 0, 0], ["Zr", "1c", 0.5, 0.5, 0.5], ["Rh", "2g", 0, 0.5, 0.7522], ["Ge", "1b", 0.5, 0.5, 0], ["Ge", "1d", 0, 0, 0.5]], "relaxed_in": "r²SCAN", "before_relaxation": {"source": "a calculated one from the Open Quantum Materials Database", "space_group": "P-4m2", "cell": {"a": 4.415, "c": 6.244}, "sites": [["Li", "2g", 0, 0.5, 0.2499], ["Hf", "1a", 0, 0, 0], ["Zr", "1c", 0.5, 0.5, 0.5], ["Rh", "2g", 0, 0.5, 0.7523], ["Ge", "1b", 0.5, 0.5, 0], ["Ge", "1d", 0, 0, 0.5]]}}, "values": {"formation_energy_eV_per_atom": -0.792, "energy_above_hull_meV_per_atom": 0, "cohesive_energy_eV_per_atom": 5.02, "band_gap_eV": 1.69, "gap_is_direct": false, "least_direct_gap_eV": 1.94, "density_g_per_cm3": 8.82, "volume_Å3_per_atom": 14.94, "magnetic_order": "none", "formation_energy_with_spin_orbit_eV_per_atom": -0.792, "band_gap_with_spin_orbit_eV": 1.68, "least_direct_gap_with_spin_orbit_eV": 1.89, "dimensions_of_bonding": 3, "is_polar": false, "nearest_neighbours_Å": {"Hf–Rh": 2.68, "Li–Ge": 2.68, "Li–Hf": 2.68, "Rh–Ge": 2.68, "Li–Zr": 2.69}, "neighbours": {"Li": "2 Hf at 2.68 Å, 4 Ge (2 at 2.68 and 2 at 2.69 Å), 2 Zr at 2.69 Å and 6 Rh (1 at 3.08, 4 at 3.10 and 1 at 3.12 Å)", "Hf": "4 Rh at 2.68 Å, 4 Li at 2.68 Å and 6 Ge at 3.10 Å", "Zr": "4 Li at 2.69 Å, 4 Rh at 2.70 Å and 6 Ge at 3.10 Å", "Rh": "2 Hf at 2.68 Å, 4 Ge (2 at 2.68 and 2 at 2.70 Å), 2 Zr at 2.70 Å and 6 Li (1 at 3.08, 4 at 3.10 and 1 at 3.12 Å)", "Ge1": "4 Rh at 2.68 Å, 4 Li at 2.68 Å, 4 Hf at 3.10 Å and 2 Zr at 3.10 Å", "Ge2": "4 Li at 2.69 Å, 4 Rh at 2.70 Å, 4 Zr at 3.10 Å and 2 Hf at 3.10 Å"}, "lowest_mixture_of_other_formulas": [{"formula": "ZrRhGe", "space_group": "Pnma", "share_of_atoms": 0.375, "formation_energy_eV_per_atom": -1.005, "structure_is_from": "the Materials Project"}, {"formula": "Li15Ge4", "space_group": "I-43d", "share_of_atoms": 0.317, "formation_energy_eV_per_atom": -0.357, "structure_is_from": "the Materials Project"}, {"formula": "HfRhGe", "space_group": "Pnma", "share_of_atoms": 0.175, "formation_energy_eV_per_atom": -0.935, "structure_is_from": "the Materials Project"}, {"formula": "HfRh", "space_group": "Cmcm", "share_of_atoms": 0.133, "formation_energy_eV_per_atom": -0.946, "structure_is_by_analogy": true}], "energy_above_that_mixture_meV_per_atom": -13}, "notes_on_the_results": {"notes": ["The formation energy is relative to bcc Li, hcp Hf, ω-Zr (lower in r²SCAN than its usual form), fcc Rh and diamond Ge.", "No moments survive from a start with parallel spins.", "The band gap is indirect, from R to Z. The least direct gap lies at a point near k = (0.19, 0, 0). Here k is in the reciprocal axes of the conventional cell."]}, "run_times": {"relaxation_and_ground_state": ["The learned potential PET-MAD, first guess at the structure, which DFT may not use (8 atoms): 13 s on 4 vCPUs (Intel Xeon).", "r²SCAN single point, 3 runs (8 atoms): from 9 s (64 k-points) to 17 s (72 k-points, spin-polarised) on 4 vCPUs (Intel Xeon), summing to 39 s.", "r²SCAN relaxation (8 atoms, 72 k-points, 5 steps): 12 s on 4 vCPUs (Intel Xeon).", "r²SCAN single point with band energies, 3 runs (8 atoms, 72 k-points): from 13 s (bands at 22 k-points) to 20 s (bands at 66 k-points) on 4 vCPUs (Intel Xeon), summing to 53 s.", "r²SCAN+SOC single point with band energies (8 atoms, 64 k-points, bands at 12 k-points): 30 s on 4 vCPUs (Intel Xeon).", "Together these used 9.8 vCPU-minutes."]}}